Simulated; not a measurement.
{"material": "Ti₂Cu₃ on Si(111)", "family": "metallic compounds on silicon and germanium", "design": {"semiconductor": "Si", "face": "(111)", "contact": "Ti2Cu3"}, "name": "Ti₂Cu₃ on Si(111)", "semiconductor": "Si", "semiconductor_face": "(111)", "contact": "Ti2Cu3", "contact_structure": "relaxed from COD 1525232", "contact_space_group": "P4/nmm", "spin": "none, so any magnetic order is left out", "terminating_element": null, "segregated_element": null, "method": "Periodic cells of alternating semiconductor and contact, each with two interfaces and its own orientation of the contact, which takes the strain. The learned potential PET-MAD chose each cell's endings and arrangement. Our DFT code then relaxed all but the semiconductor's middle in r²SCAN (PAW, 480 eV). A barrier joins r²SCAN's Fermi level to the bulk's HSE06 band edges through the electrostatic potential in that middle, with spin–orbit coupling in the valence edge. It and the interface energy are means of the cell's two interfaces. The interface energy is against the bulk semiconductor and the strained contact, whose strain energy is the learned potential's, at the chemical potentials given, which are in the middle of any range that is left free, and against the pure element for any added atoms. That with no reservoir has each cell at the potentials that favour it least, of those that the two crystals allow. A relaxation has settled once its forces are under 0.12 eV/Å and the next step promises under 0.03 eV, or once they are under 0.35 eV/Å and two steps have gained under 0.03 eV.", "check_against_measurements": {"summary": "This method failed its comparison with measurements on such contacts. Against published barriers of 12 compound contacts on Si and Ge, half of them sputtered nitrides and most with one reading, it was 0.30 eV off (root mean square). The difference between two contacts was 0.36 eV off, which is worse than the 0.26 eV of predicting none, and had the right sign in only 7 of 18 pairs that differ by 0.2 eV or more. Three of the nitrides, including the worst miss, had an amorphous layer at the interface, which the calculation lacks, but it fails without them too. SiGe and interface energies are unchecked. So these values are this method's, and aren't known to be a real contact's.", "properties": {}}, "notes": ["every interface is clean and at 0 K; the search lets the outer 3 to 4 Å of each crystal mix, which for a reactive metal can take up most or all of the contact, as that may be only 11 Å thick", "the search is short and can miss the lowest arrangement, and the barriers have no image lowering or band bending", "the k-mesh is shifted to leave out the zone's centre, so states at a band's very edge aren't sampled; a negative barrier means that the Fermi level lies in the band, and its size is rough", "VASP supplied the band edges' small steps from the k-mesh to the true extrema, and the spin–orbit shift"], "caution": "Some of these results are doubtful; see the notes after them.", "electron_barrier_eV": 0.38, "hole_barrier_eV": 0.74, "hse06_band_gap_eV": 1.12, "interface_energy_J_per_m2": -0.36, "interface_energy_with_no_reservoir_J_per_m2": -0.1, "values_are": "means over the cells", "cells_without_a_result": 0, "barrier_standard_error_eV": 0.15, "barrier_standard_error_is": "from the difference between a cell's two interfaces", "chemical_potentials_against_the_elements_eV": {"Si": 0.0, "Ti": -0.16, "Cu": -0.11}, "cells": [{"contact_face": "(001)", "contact_strains_percent": [6.7, -1.5], "area_angstrom2": 102.5, "formula": "Cu61Si142Ti61", "electron_barrier_eV": 0.32, "hole_barrier_eV": 0.8, "interface_energy_J_per_m2": -0.37, "rough_electron_barriers_at_the_semiconductors_upper_and_lower_faces_from_the_field_in_its_middle_eV": [0.17, 0.48], "k_mesh": [4, 2, 1], "largest_force_eV_per_angstrom": 0.088, "relaxation_settled": true, "thickest_mixed_layer_angstrom": 2.9, "contact_atoms": 122, "contact_atoms_over_3.6_angstrom_from_the_semiconductors": 71, "structure_from_the_learned_potential": {"lattice_angstrom": [[0.0, 6.662, 0.0], [-15.386, 0.0, 0.0], [4.007, 1.833, 43.851]], "species": ["Cu", "Cu", "Cu", "Cu", "Cu", "Cu", "Cu", "Cu", "Cu", "Cu", "Ti", "Ti", "Ti", "Ti", "Ti", "Ti", "Ti", "Ti", "Ti", "Ti", "Si", "Si", "Si", "Si", "Ti", "Ti", "Ti", "Ti", "Ti", "Ti", "Si", "Si", "Si", "Ti", "Si", "Ti", "Ti", "Ti", "Si", "Si", "Si", "Si", "Si", "Si", "Si", "Si", "Si", "Si", "Si", "Si", "Si", "Si", "Si", "Si", "Si", "Si", "Si", "Si", "Si", "Si", "Si", "Si", "Si", "Si", "Si", "Si", "Si", "Si", "Si", "Si", "Si", "Si", "Si", "Si", "Si", "Si", "Si", "Si", "Si", "Si", "Si", "Si", "Si", "Si", "Si", "Si", "Si", "Si", "Si", "Si", "Si", "Si", "Si", "Si", "Si", "Si", "Si", "Si", "Si", "Si", "Si", "Si", "Si", "Si", "Si", "Si", "Si", "Si", "Si", "Si", "Si", "Si", "Si", "Si", "Si", "Si", "Si", "Si", "Si", "Si", "Si", "Si", "Si", "Si", "Si", "Si", "Si", "Si", "Si", "Si", "Si", "Si", "Si", "Si", "Si", "Si", "Si", "Si", "Si", "Si", "Si", "Si", "Si", "Si", "Si", "Si", "Si", "Si", "Si", "Si", "Si", "Si", "Si", "Si", "Si", "Si", "Si", "Si", "Si", "Si", "Si", "Si", "Si", "Si", "Si", "Si", "Cu", "Ti", "Ti", "Ti", "Ti", "Ti", "Ti", "Ti", "Ti", "Ti", "Ti", "Ti", "Si", "Si", "Si", "Si", "Si", "Si", "Ti", "Ti", "Ti", "Ti", "Ti", "Ti", "Ti", "Ti", "Ti", "Ti", "Cu", "Cu", "Cu", "Cu", "Cu", "Cu", "Cu", "Cu", "Cu", "Cu", "Cu", "Cu", "Cu", "Cu", "Cu", "Cu", "Cu", "Cu", "Cu", "Cu", "Ti", "Ti", "Ti", "Ti", "Ti", "Ti", "Ti", "Ti", "Ti", "Ti", "Cu", "Cu", "Cu", "Cu", "Cu", "Cu", "Cu", "Cu", "Cu", "Cu", "Cu", "Cu", "Cu", "Cu", "Cu", "Cu", "Cu", "Cu", "Cu", "Cu", "Ti", "Ti", "Ti", "Ti", "Ti", "Ti", "Ti", "Ti", "Ti", "Ti", "Cu", "Cu", "Cu", "Cu", "Cu", "Cu", "Cu", "Cu", "Cu", "Cu"], "cartesian_positions_angstrom": [[-2.563, 4.641, -17.547], [-14.672, 4.857, -17.476], [-2.407, 1.652, -17.507], [-5.537, 1.413, -17.436], [-11.981, 4.802, -17.41], [-8.782, 1.604, -17.382], [-8.547, 4.684, -17.365], [-14.906, 1.545, -17.38], [-11.704, 1.564, -17.354], [-5.621, 4.778, -17.315], [-3.802, 6.416, -16.289], [-10.377, 6.352, -16.19], [-0.845, 6.4, -16.208], [-7.262, 6.46, -16.119], [-10.266, 3.322, -15.999], [-0.983, 3.357, -16.01], [-13.355, 3.18, -15.978], [-13.349, 6.54, -15.887], [-3.983, 3.126, -15.845], [-7.103, 3.05, -15.69], [-5.422, 1.072, -15.072], [-2.181, 1.392, -14.946], [-8.945, 1.263, -14.804], [-2.475, 5.083, -14.68], [-11.602, 1.528, -14.31], [-5.43, 5.175, -14.293], [-15.063, 1.72, -14.27], [-11.796, 4.822, -14.153], [-15.024, 4.832, -14.152], [-8.803, 5.394, -14.119], [-9.771, 3.145, -13.496], [-4.996, 2.763, -13.459], [-13.405, 0.076, -13.358], [-3.766, 0.415, -13.163], [-7.258, 3.534, -13.196], [-2.276, 3.132, -13.138], [-6.959, 0.84, -13.15], [-9.624, 0.881, -12.177], [-10.091, 5.1, -11.812], [-11.82, 2.017, -11.69], [-1.894, 5.546, -11.654], [-0.096, 2.194, -11.639], [-5.665, 5.626, -11.621], [-13.533, 5.496, -11.372], [-3.867, 2.279, -11.23], [-7.624, 2.446, -11.147], [-7.675, 0.036, -10.728], [-13.579, 3.238, -10.69], [-0.071, 6.669, -10.661], [-11.592, 6.538, -10.581], [-9.801, 3.13, -10.573], [-1.886, 3.398, -10.57], [-3.776, 6.649, -10.573], [-5.692, 3.536, -10.424], [-7.667, 6.677, -8.329], [-13.472, 3.294, -8.302], [-0.009, 6.652, -8.286], [-11.523, 6.623, -8.234], [-9.654, 3.3, -8.227], [-3.813, 0.023, -8.229], [-1.906, 3.354, -8.223], [-5.754, 3.393, -8.131], [-13.464, 1.083, -7.481], [-5.761, 1.125, -7.478], [-15.358, 4.446, -7.469], [-9.598, 1.081, -7.471], [-7.724, 4.466, -7.469], [-1.893, 1.122, -7.462], [-11.568, 4.408, -7.458], [-3.815, 4.476, -7.429], [-5.77, 1.11, -5.104], [-7.693, 4.442, -5.104], [-1.923, 1.11, -5.104], [-3.846, 4.442, -5.104], [-13.462, 1.11, -5.104], [0.0, 4.442, -5.104], [-9.616, 1.11, -5.104], [-11.539, 4.442, -5.104], [-3.846, 2.221, -4.318], [-5.77, 5.552, -4.318], [0.0, 2.221, -4.318], [-1.923, 5.552, -4.318], [-11.539, 2.221, -4.318], [-13.462, 5.552, -4.318], [-7.693, 2.221, -4.318], [-9.616, 5.552, -4.318], [-3.846, 2.221, -1.963], [-5.77, 5.552, -1.963], [0.0, 2.221, -1.963], [-1.923, 5.552, -1.963], [-11.539, 2.221, -1.963], [-13.462, 5.552, -1.963], [-7.693, 2.221, -1.963], [-9.616, 5.552, -1.963], [-1.923, 3.331, -1.178], [-3.846, 0.0, -1.178], [-13.462, 3.331, -1.178], [0.0, 6.662, -1.178], [-9.616, 3.331, -1.178], [-11.539, 6.662, -1.178], [-5.77, 3.331, -1.178], [-7.693, 6.662, -1.178], [-1.923, 3.331, 1.178], [-3.846, 6.662, 1.178], [-13.462, 3.331, 1.178], [0.0, 6.662, 1.178], [-9.616, 3.331, 1.178], [-11.539, 6.662, 1.178], [-5.77, 3.331, 1.178], [-7.693, 6.662, 1.178], [0.0, 4.442, 1.963], [-1.923, 1.11, 1.963], [-11.539, 4.442, 1.963], [-13.462, 1.11, 1.963], [-7.693, 4.442, 1.963], [-9.616, 1.11, 1.963], [-3.846, 4.442, 1.963], [-5.77, 1.11, 1.963], [0.0, 4.442, 4.318], [-1.923, 1.11, 4.318], [-11.539, 4.442, 4.318], [-13.462, 1.11, 4.318], [-7.693, 4.442, 4.318], [-9.616, 1.11, 4.318], [-3.846, 4.442, 4.318], [-5.77, 1.11, 4.318], [-13.462, 5.552, 5.104], [0.0, 2.221, 5.104], [-9.616, 5.552, 5.104], [-11.539, 2.221, 5.104], [-5.77, 5.552, 5.104], [-7.693, 2.221, 5.104], [-1.923, 5.552, 5.104], [-3.846, 2.221, 5.104], [-15.391, 2.236, 7.456], [-11.553, 2.196, 7.457], [-3.849, 2.192, 7.455], [-5.774, 5.538, 7.457], [-1.924, 5.536, 7.464], [-13.42, 5.571, 7.468], [-9.639, 5.56, 7.469], [-7.7, 2.225, 7.479], [-15.368, 0.006, 8.182], [-13.459, 3.344, 8.213], [-7.701, 6.652, 8.21], [-1.945, 3.311, 8.233], [-9.654, 3.33, 8.228], [-3.852, 6.633, 8.241], [-5.749, 3.321, 8.238], [-11.52, 0.015, 8.338], [-15.392, 0.07, 10.502], [-13.533, 3.38, 10.542], [-7.722, 6.664, 10.54], [-2.013, 3.289, 10.575], [-9.747, 3.351, 10.566], [-3.887, 6.595, 10.586], [-5.722, 3.333, 10.583], [-11.549, 0.1, 10.738], [-0.113, 4.49, 11.296], [-7.713, 4.376, 11.351], [-5.836, 1.093, 11.401], [-1.968, 1.013, 11.446], [-13.464, 1.209, 11.56], [-9.483, 1.21, 11.625], [-11.716, 4.514, 11.664], [-3.76, 4.443, 11.706], [-10.454, 6.244, 12.887], [-14.03, 3.492, 13.108], [-15.331, -0.02, 13.062], [-9.569, 3.563, 13.071], [-1.464, 2.855, 13.165], [-7.508, 6.166, 13.155], [-5.762, 3.296, 13.166], [-4.281, 0.139, 13.173], [-12.477, 1.445, 14.199], [-12.113, 5.018, 14.32], [-9.179, 1.324, 14.374], [-3.215, 4.687, 14.422], [-3.495, 2.078, 14.553], [-0.412, 4.777, 14.742], [-5.821, 5.227, 14.772], [-6.335, 1.418, 14.802], [-15.141, 1.772, 14.777], [-9.47, 5.303, 14.824], [-1.669, 0.222, 15.641], [-7.72, 3.525, 15.626], [-10.726, 3.167, 15.82], [-14.001, 6.401, 15.851], [-13.746, 3.45, 16.031], [-4.384, 0.093, 16.118], [-1.728, 3.117, 16.099], [-7.792, 6.554, 16.176], [-10.964, 0.182, 16.153], [-4.912, 3.345, 16.188], [-9.068, 1.837, 17.322], [-0.32, 5.008, 17.297], [-3.054, 4.923, 17.39], [0.083, 1.599, 17.317], [-9.398, 4.845, 17.385], [-12.151, 4.977, 17.34], [-6.25, 1.529, 17.444], [-12.627, 1.612, 17.351], [-6.112, 5.186, 17.446], [-3.279, 1.803, 17.536], [-10.929, 3.131, 18.531], [-7.552, 3.441, 18.515], [-4.774, 3.401, 18.736], [-1.521, 3.218, 18.663], [-13.949, 3.464, 18.6], [-10.68, 0.117, 18.652], [-7.9, -0.05, 18.7], [-4.545, -0.025, 18.71], [-1.696, 0.125, 18.493], [-13.922, -0.222, 18.508], [-12.459, 1.592, 19.9], [-9.21, 1.784, 19.931], [-6.214, 1.616, 19.973], [-3.172, 1.723, 20.03], [0.018, 1.599, 19.89], [-12.272, 5.0, 19.895], [-9.342, 4.887, 19.937], [-6.22, 5.105, 20.004], [-3.077, 4.952, 19.975], [-0.158, 5.023, 19.9], [-10.944, 3.2, 21.257], [-7.604, 3.375, 21.298], [-4.779, 3.394, 21.346], [-1.504, 3.222, 21.283], [-13.903, 3.442, 21.233], [-10.712, 0.101, 21.253], [-7.905, -0.021, 21.308], [-4.555, -0.047, 21.333], [-1.639, 0.09, 21.304], [-13.919, -0.165, 21.227], [-12.499, 1.596, 22.473], [-9.21, 1.806, 22.52], [-6.184, 1.562, 22.545], [-3.22, 1.734, 22.577], [0.073, 1.626, 22.477], [-12.207, 5.044, 22.471], [-9.354, 4.874, 22.508], [-6.241, 5.129, 22.573], [-3.04, 4.924, 22.553], [-0.199, 5.008, 22.502], [-10.89, 3.262, 23.857], [-7.681, 3.353, 23.887], [-4.721, 3.388, 23.917], [-1.567, 3.256, 23.858], [-13.88, 3.409, 23.798], [-10.758, 0.071, 23.814], [-7.839, 0.02, 23.882], [-4.606, -0.054, 23.911], [-1.614, 0.035, 23.911], [-13.914, -0.117, 23.794], [-12.478, 1.595, 25.118], [-9.26, 1.816, 25.251], [-6.173, 1.577, 25.17], [-3.201, 1.706, 25.198], [0.073, 1.657, 25.076], [-12.204, 5.078, 25.14], [-9.338, 4.885, 25.169], [-6.289, 5.124, 25.228], [-3.028, 4.903, 25.295], [-0.165, 4.956, 25.21]]}, "structure_relaxed_in_r2scan": {"lattice_angstrom": [[0.0, 6.662, 0.0], [-15.386, 0.0, 0.0], [4.014, 1.826, 43.898]], "species": ["Cu", "Cu", "Cu", "Cu", "Cu", "Cu", "Cu", "Cu", "Cu", "Cu", "Ti", "Ti", "Ti", "Ti", "Ti", "Ti", "Ti", "Ti", "Ti", "Ti", "Si", "Si", "Si", "Si", "Ti", "Ti", "Ti", "Ti", "Ti", "Ti", "Si", "Si", "Si", "Ti", "Si", "Ti", "Ti", "Ti", "Si", "Si", "Si", "Si", "Si", "Si", "Si", "Si", "Si", "Si", "Si", "Si", "Si", "Si", "Si", "Si", "Si", "Si", "Si", "Si", "Si", "Si", "Si", "Si", "Si", "Si", "Si", "Si", "Si", "Si", "Si", "Si", "Si", "Si", "Si", "Si", "Si", "Si", "Si", "Si", "Si", "Si", "Si", "Si", "Si", "Si", "Si", "Si", "Si", "Si", "Si", "Si", "Si", "Si", "Si", "Si", "Si", "Si", "Si", "Si", "Si", "Si", "Si", "Si", "Si", "Si", "Si", "Si", "Si", "Si", "Si", "Si", "Si", "Si", "Si", "Si", "Si", "Si", "Si", "Si", "Si", "Si", "Si", "Si", "Si", "Si", "Si", "Si", "Si", "Si", "Si", "Si", "Si", "Si", "Si", "Si", "Si", "Si", "Si", "Si", "Si", "Si", "Si", "Si", "Si", "Si", "Si", "Si", "Si", "Si", "Si", "Si", "Si", "Si", "Si", "Si", "Si", "Si", "Si", "Si", "Si", "Si", "Si", "Si", "Si", "Si", "Si", "Si", "Cu", "Ti", "Ti", "Ti", "Ti", "Ti", "Ti", "Ti", "Ti", "Ti", "Ti", "Ti", "Si", "Si", "Si", "Si", "Si", "Si", "Ti", "Ti", "Ti", "Ti", "Ti", "Ti", "Ti", "Ti", "Ti", "Ti", "Cu", "Cu", "Cu", "Cu", "Cu", "Cu", "Cu", "Cu", "Cu", "Cu", "Cu", "Cu", "Cu", "Cu", "Cu", "Cu", "Cu", "Cu", "Cu", "Cu", "Ti", "Ti", "Ti", "Ti", "Ti", "Ti", "Ti", "Ti", "Ti", "Ti", "Cu", "Cu", "Cu", "Cu", "Cu", "Cu", "Cu", "Cu", "Cu", "Cu", "Cu", "Cu", "Cu", "Cu", "Cu", "Cu", "Cu", "Cu", "Cu", "Cu", "Ti", "Ti", "Ti", "Ti", "Ti", "Ti", "Ti", "Ti", "Ti", "Ti", "Cu", "Cu", "Cu", "Cu", "Cu", "Cu", "Cu", "Cu", "Cu", "Cu"], "cartesian_positions_angstrom": [[-2.568, 4.632, -17.553], [-14.685, 4.857, -17.458], [-2.408, 1.66, -17.527], [-5.521, 1.394, -17.461], [-11.951, 4.824, -17.395], [-8.752, 1.643, -17.389], [-8.517, 4.678, -17.382], [-14.88, 1.584, -17.361], [-11.728, 1.617, -17.323], [-5.619, 4.787, -17.335], [-3.804, 6.418, -16.308], [-10.372, 6.415, -16.163], [-0.846, 6.42, -16.215], [-7.265, 6.464, -16.098], [-10.231, 3.375, -15.978], [-1.005, 3.353, -15.98], [-13.358, 3.216, -15.931], [-13.352, 6.565, -15.869], [-3.985, 3.108, -15.852], [-7.03, 3.04, -15.715], [-5.403, 1.068, -15.08], [-2.214, 1.381, -14.96], [-8.912, 1.34, -14.793], [-2.514, 5.06, -14.708], [-11.578, 1.555, -14.324], [-5.42, 5.178, -14.313], [-15.147, 1.718, -14.269], [-11.798, 4.928, -14.188], [-15.058, 4.913, -14.174], [-8.811, 5.442, -14.068], [-9.879, 3.231, -13.448], [-5.006, 2.754, -13.469], [-13.419, 0.172, -13.314], [-3.74, 0.382, -13.14], [-7.336, 3.494, -13.223], [-2.264, 3.126, -13.152], [-6.94, 0.833, -13.185], [-9.636, 0.974, -12.192], [-9.845, 5.222, -11.603], [-11.92, 1.929, -11.724], [-1.86, 5.523, -11.691], [-0.114, 2.143, -11.636], [-5.696, 5.586, -11.688], [-13.53, 5.489, -11.364], [-3.871, 2.279, -11.249], [-7.615, 2.395, -11.128], [-7.724, -0.021, -10.731], [-13.613, 3.223, -10.709], [-0.072, 6.646, -10.627], [-11.6, 6.529, -10.549], [-9.802, 3.122, -10.557], [-1.884, 3.393, -10.571], [-3.782, 6.624, -10.59], [-5.691, 3.526, -10.428], [-7.673, 6.673, -8.332], [-13.478, 3.295, -8.317], [-0.011, 6.639, -8.265], [-11.53, 6.634, -8.214], [-9.652, 3.301, -8.219], [-3.825, 0.012, -8.238], [-1.918, 3.342, -8.227], [-5.764, 3.384, -8.13], [-13.471, 1.091, -7.473], [-5.77, 1.114, -7.48], [-15.368, 4.429, -7.464], [-9.598, 1.08, -7.462], [-7.729, 4.464, -7.462], [-1.902, 1.11, -7.463], [-11.573, 4.409, -7.458], [-3.824, 4.464, -7.431], [-5.77, 1.11, -5.104], [-7.693, 4.442, -5.104], [-1.923, 1.11, -5.104], [-3.846, 4.442, -5.104], [-13.462, 1.11, -5.104], [0.0, 4.442, -5.104], [-9.616, 1.11, -5.104], [-11.539, 4.442, -5.104], [-3.846, 2.221, -4.318], [-5.77, 5.552, -4.318], [0.0, 2.221, -4.318], [-1.923, 5.552, -4.318], [-11.539, 2.221, -4.318], [-13.462, 5.552, -4.318], [-7.693, 2.221, -4.318], [-9.616, 5.552, -4.318], [-3.846, 2.221, -1.963], [-5.77, 5.552, -1.963], [0.0, 2.221, -1.963], [-1.923, 5.552, -1.963], [-11.539, 2.221, -1.963], [-13.462, 5.552, -1.963], [-7.693, 2.221, -1.963], [-9.616, 5.552, -1.963], [-1.923, 3.331, -1.178], [-3.846, 0.0, -1.178], [-13.462, 3.331, -1.178], [0.0, 6.662, -1.178], [-9.616, 3.331, -1.178], [-11.539, 6.662, -1.178], [-5.77, 3.331, -1.178], [-7.693, 6.662, -1.178], [-1.923, 3.331, 1.178], [-3.846, 6.662, 1.178], [-13.462, 3.331, 1.178], [0.0, 6.662, 1.178], [-9.616, 3.331, 1.178], [-11.539, 6.662, 1.178], [-5.77, 3.331, 1.178], [-7.693, 6.662, 1.178], [0.0, 4.442, 1.963], [-1.923, 1.11, 1.963], [-11.539, 4.442, 1.963], [-13.462, 1.11, 1.963], [-7.693, 4.442, 1.963], [-9.616, 1.11, 1.963], [-3.846, 4.442, 1.963], [-5.77, 1.11, 1.963], [0.0, 4.442, 4.318], [-1.923, 1.11, 4.318], [-11.539, 4.442, 4.318], [-13.462, 1.11, 4.318], [-7.693, 4.442, 4.318], [-9.616, 1.11, 4.318], [-3.846, 4.442, 4.318], [-5.77, 1.11, 4.318], [-13.462, 5.552, 5.104], [0.0, 2.221, 5.104], [-9.616, 5.552, 5.104], [-11.539, 2.221, 5.104], [-5.77, 5.552, 5.104], [-7.693, 2.221, 5.104], [-1.923, 5.552, 5.104], [-3.846, 2.221, 5.104], [-15.396, 2.235, 7.456], [-11.555, 2.195, 7.446], [-3.86, 2.191, 7.457], [-5.778, 5.534, 7.456], [-1.928, 5.538, 7.465], [-13.418, 5.578, 7.464], [-9.65, 5.56, 7.464], [-7.706, 2.221, 7.478], [-15.37, 0.003, 8.186], [-13.46, 3.345, 8.196], [-7.709, 6.644, 8.204], [-1.955, 3.306, 8.234], [-9.661, 3.325, 8.223], [-3.862, 6.625, 8.246], [-5.759, 3.314, 8.247], [-11.522, 0.021, 8.342], [-15.379, 0.038, 10.5], [-13.523, 3.368, 10.513], [-7.733, 6.643, 10.526], [-2.048, 3.285, 10.57], [-9.791, 3.33, 10.549], [-3.865, 6.533, 10.585], [-5.726, 3.284, 10.586], [-11.551, 0.115, 10.736], [-0.114, 4.467, 11.287], [-7.73, 4.339, 11.322], [-5.827, 1.054, 11.429], [-1.966, 0.986, 11.436], [-13.46, 1.214, 11.596], [-9.476, 1.198, 11.659], [-11.732, 4.546, 11.678], [-3.773, 4.406, 11.806], [-10.494, 6.25, 12.914], [-13.96, 3.505, 13.036], [-15.414, -0.02, 13.036], [-9.584, 3.567, 13.051], [-1.515, 2.867, 13.097], [-7.54, 6.166, 13.092], [-5.966, 3.292, 13.146], [-4.157, 0.175, 13.137], [-12.467, 1.483, 14.214], [-12.138, 5.013, 14.35], [-9.158, 1.347, 14.374], [-3.224, 4.703, 14.445], [-3.425, 2.075, 14.639], [-0.34, 4.769, 14.713], [-5.855, 5.258, 14.711], [-6.332, 1.415, 14.818], [-15.132, 1.789, 14.72], [-9.452, 5.304, 14.793], [-1.631, 0.205, 15.655], [-7.723, 3.533, 15.606], [-10.696, 3.182, 15.799], [-13.975, 6.438, 15.842], [-13.724, 3.427, 16.024], [-4.382, 0.057, 16.073], [-1.66, 3.177, 16.115], [-7.797, 6.576, 16.165], [-10.955, 0.168, 16.119], [-4.919, 3.4, 16.169], [-9.077, 1.832, 17.32], [-0.268, 5.031, 17.313], [-3.021, 4.941, 17.388], [0.099, 1.597, 17.319], [-9.389, 4.883, 17.392], [-12.162, 4.966, 17.333], [-6.225, 1.545, 17.429], [-12.579, 1.616, 17.356], [-6.143, 5.196, 17.447], [-3.274, 1.823, 17.47], [-10.905, 3.133, 18.529], [-7.564, 3.442, 18.509], [-4.759, 3.43, 18.717], [-1.506, 3.208, 18.658], [-13.933, 3.479, 18.6], [-10.674, 0.143, 18.64], [-7.882, -0.029, 18.7], [-4.548, -0.024, 18.68], [-1.685, 0.166, 18.488], [-13.884, -0.219, 18.518], [-12.453, 1.606, 19.916], [-9.19, 1.803, 19.945], [-6.204, 1.635, 19.983], [-3.183, 1.73, 20.0], [0.055, 1.604, 19.9], [-12.229, 4.999, 19.898], [-9.337, 4.908, 19.953], [-6.224, 5.111, 20.005], [-3.042, 4.971, 19.975], [-0.16, 5.032, 19.907], [-10.926, 3.195, 21.298], [-7.588, 3.378, 21.339], [-4.762, 3.417, 21.355], [-1.503, 3.194, 21.3], [-13.889, 3.476, 21.255], [-10.694, 0.132, 21.282], [-7.888, -0.008, 21.342], [-4.554, -0.054, 21.344], [-1.642, 0.129, 21.313], [-13.888, -0.179, 21.251], [-12.488, 1.592, 22.5], [-9.197, 1.823, 22.548], [-6.161, 1.561, 22.57], [-3.227, 1.747, 22.569], [0.103, 1.62, 22.487], [-12.177, 5.057, 22.488], [-9.335, 4.869, 22.544], [-6.24, 5.14, 22.586], [-3.018, 4.92, 22.556], [-0.203, 5.017, 22.503], [-10.884, 3.272, 23.907], [-7.656, 3.359, 23.944], [-4.718, 3.399, 23.945], [-1.545, 3.244, 23.874], [-13.862, 3.418, 23.823], [-10.724, 0.078, 23.861], [-7.835, 0.032, 23.923], [-4.58, -0.062, 23.93], [-1.615, 0.043, 23.92], [-13.9, -0.14, 23.818], [-12.484, 1.583, 25.154], [-9.252, 1.831, 25.319], [-6.13, 1.564, 25.227], [-3.204, 1.725, 25.239], [0.093, 1.645, 25.098], [-12.196, 5.088, 25.194], [-9.319, 4.903, 25.22], [-6.274, 5.139, 25.28], [-2.99, 4.885, 25.303], [-0.168, 4.954, 25.238]]}}, {"contact_face": "(001)", "contact_strains_percent": [6.7, 2.6], "area_angstrom2": 64.1, "formula": "Cu37Si79Ti37", "electron_barrier_eV": 0.43, "hole_barrier_eV": 0.69, "interface_energy_J_per_m2": -0.35, "rough_electron_barriers_at_the_semiconductors_upper_and_lower_faces_from_the_field_in_its_middle_eV": [0.18, 0.68], "depth_of_the_deepest_atom_whose_bonding_differs_from_the_bulks_angstrom": 3.9, "k_mesh": [4, 4, 1], "largest_force_eV_per_angstrom": 0.118, "relaxation_settled": true, "thickest_mixed_layer_angstrom": 2.6, "contact_atoms": 74, "contact_atoms_over_3.6_angstrom_from_the_semiconductors": 45, "structure_from_the_learned_potential": {"lattice_angstrom": [[0.0, 6.662, 0.0], [-9.616, -3.331, 0.0], [-0.997, 0.374, 40.38]], "species": ["Cu", "Cu", "Cu", "Cu", "Cu", "Cu", "Ti", "Ti", "Ti", "Ti", "Ti", "Ti", "Si", "Si", "Si", "Ti", "Ti", "Ti", "Si", "Si", "Si", "Ti", "Ti", "Cu", "Si", "Si", "Si", "Si", "Si", "Si", "Si", "Si", "Si", "Si", "Si", "Si", "Si", "Si", "Si", "Si", "Si", "Si", "Si", "Si", "Si", "Si", "Si", "Si", "Si", "Si", "Si", "Si", "Si", "Si", "Si", "Si", "Si", "Si", "Si", "Si", "Si", "Si", "Si", "Si", "Si", "Si", "Si", "Si", "Si", "Si", "Si", "Si", "Si", "Si", "Si", "Si", "Si", "Si", "Si", "Si", "Si", "Si", "Si", "Si", "Si", "Si", "Si", "Si", "Ti", "Ti", "Si", "Si", "Si", "Si", "Si", "Si", "Si", "Si", "Si", "Ti", "Ti", "Ti", "Ti", "Ti", "Ti", "Ti", "Ti", "Ti", "Ti", "Ti", "Ti", "Cu", "Cu", "Cu", "Cu", "Cu", "Cu", "Cu", "Cu", "Cu", "Cu", "Cu", "Cu", "Ti", "Ti", "Ti", "Ti", "Ti", "Ti", "Cu", "Cu", "Cu", "Cu", "Cu", "Cu", "Cu", "Cu", "Cu", "Cu", "Cu", "Cu", "Ti", "Ti", "Ti", "Ti", "Ti", "Ti", "Cu", "Cu", "Cu", "Cu", "Cu", "Cu"], "cartesian_positions_angstrom": [[-4.671, -0.319, -15.647], [-7.647, 0.027, -15.632], [-4.477, 3.318, -15.613], [-1.337, 2.884, -15.584], [-1.188, 0.062, -15.537], [-7.801, 2.964, -15.483], [-2.804, 4.873, -14.588], [-6.265, -1.91, -14.235], [-9.481, 1.441, -14.238], [-5.826, 1.6, -14.224], [-2.986, 1.449, -14.093], [-9.294, -1.786, -13.947], [-7.584, 0.126, -13.273], [-4.348, -0.47, -13.093], [-1.6, 3.305, -12.997], [-1.629, 5.95, -12.461], [-4.185, 3.693, -12.437], [-7.611, 2.477, -12.115], [-7.235, -1.688, -11.778], [-5.033, 1.411, -11.717], [-9.545, -2.269, -11.504], [-9.313, 0.203, -11.326], [-2.388, 1.584, -11.053], [-4.212, -0.774, -10.666], [-2.286, 4.103, -10.633], [-6.889, 0.351, -10.53], [-5.685, 3.624, -10.464], [-0.089, 5.806, -10.307], [-3.857, -0.002, -8.441], [-1.951, 3.371, -8.334], [-7.641, 0.016, -8.285], [-5.75, 3.354, -8.163], [-0.024, 6.612, -8.143], [-1.976, 1.111, -7.528], [-5.718, 1.108, -7.459], [-3.831, 4.504, -7.447], [-7.696, -2.211, -7.472], [-9.605, 1.058, -7.445], [-7.693, -2.221, -5.104], [-3.846, 4.442, -5.104], [-5.77, 1.11, -5.104], [0.0, 4.442, -5.104], [-1.923, 1.11, -5.104], [-5.77, -1.11, -4.318], [-1.923, 5.552, -4.318], [-3.846, 2.221, -4.318], [-7.693, 2.221, -4.318], [0.0, 2.221, -4.318], [-5.77, -1.11, -1.963], [-1.923, 5.552, -1.963], [-3.846, 2.221, -1.963], [-7.693, 2.221, -1.963], [0.0, 2.221, -1.963], [-3.846, 0.0, -1.178], [0.0, 6.662, -1.178], [-1.923, 3.331, -1.178], [-5.77, 3.331, -1.178], [-7.693, 0.0, -1.178], [-3.846, 0.0, 1.178], [0.0, 6.662, 1.178], [-1.923, 3.331, 1.178], [-5.77, 3.331, 1.178], [-7.693, 0.0, 1.178], [-1.923, 1.11, 1.963], [-7.693, -2.221, 1.963], [0.0, 4.442, 1.963], [-3.846, 4.442, 1.963], [-5.77, 1.11, 1.963], [-1.923, 1.11, 4.318], [-7.693, -2.221, 4.318], [0.0, 4.442, 4.318], [-3.846, 4.442, 4.318], [-5.77, 1.11, 4.318], [0.0, 2.221, 5.104], [-5.77, -1.11, 5.104], [-7.693, 2.221, 5.104], [-1.923, 5.552, 5.104], [-3.846, 2.221, 5.104], [-9.616, -1.03, 7.426], [-1.948, 5.565, 7.435], [-7.648, 2.306, 7.456], [-5.783, -1.129, 7.461], [-3.866, 2.306, 7.547], [-7.665, 0.071, 8.122], [-3.87, 0.039, 8.152], [-9.646, -3.28, 8.171], [-1.874, 3.393, 8.322], [-5.81, 3.375, 8.522], [-8.034, 1.82, 10.078], [-8.115, -1.384, 10.166], [-0.575, 3.531, 10.352], [-4.096, -0.166, 10.417], [-0.534, 0.123, 10.455], [-6.072, 3.515, 11.054], [-6.012, 0.22, 11.585], [-2.414, 3.5, 11.809], [-2.4, 0.185, 11.858], [-8.453, 3.497, 11.977], [-8.414, 0.248, 12.053], [-4.188, 5.034, 12.56], [-4.124, 1.892, 12.601], [-0.679, 5.154, 12.656], [-0.646, 1.885, 12.626], [-7.038, -1.561, 13.074], [-6.95, 1.984, 13.102], [-2.334, 0.237, 14.404], [-2.365, 3.45, 14.422], [-5.475, 0.132, 14.45], [-8.776, 3.472, 14.547], [-8.714, 0.255, 14.568], [-5.42, 3.604, 14.704], [-0.897, 5.132, 15.801], [-0.644, 1.91, 15.797], [-3.994, 1.739, 15.826], [-3.733, 5.273, 15.829], [-7.277, -1.506, 15.895], [-6.971, 1.878, 15.896], [-5.446, 3.659, 17.175], [-8.811, 3.366, 17.121], [-2.214, 0.327, 17.065], [-5.586, 0.028, 17.09], [-8.687, 0.341, 17.129], [-2.409, 3.377, 17.06], [-3.805, 5.249, 18.38], [-7.236, -1.533, 18.429], [-0.616, 1.909, 18.379], [-4.017, 1.786, 18.387], [-7.032, 1.9, 18.426], [-0.834, 5.132, 18.389], [-5.426, 3.684, 19.721], [-8.829, 3.343, 19.734], [-2.227, 0.374, 19.704], [-5.594, 0.019, 19.706], [-8.68, 0.356, 19.72], [-2.387, 3.336, 19.702], [-3.704, 5.263, 20.906], [-7.326, -1.562, 20.966], [-0.515, 1.908, 20.964], [-4.105, 1.78, 20.954], [-6.963, 1.933, 20.962], [-0.924, 5.129, 20.958], [-5.469, 3.642, 22.25], [-8.796, 3.389, 22.312], [-2.262, 0.354, 22.274], [-5.582, 0.066, 22.242], [-8.695, 0.315, 22.256], [-2.348, 3.366, 22.262], [-3.713, 5.248, 23.398], [-7.313, -1.552, 23.563], [-0.46, 1.912, 23.666], [-4.117, 1.781, 23.617], [-6.969, 1.952, 23.55], [-0.942, 5.134, 23.569]]}, "structure_relaxed_in_r2scan": {"lattice_angstrom": [[0.0, 6.662, 0.0], [-9.616, -3.331, 0.0], [-0.947, 0.353, 40.455]], "species": ["Cu", "Cu", "Cu", "Cu", "Cu", "Cu", "Ti", "Ti", "Ti", "Ti", "Ti", "Ti", "Si", "Si", "Si", "Ti", "Ti", "Ti", "Si", "Si", "Si", "Ti", "Ti", "Cu", "Si", "Si", "Si", "Si", "Si", "Si", "Si", "Si", "Si", "Si", "Si", "Si", "Si", "Si", "Si", "Si", "Si", "Si", "Si", "Si", "Si", "Si", "Si", "Si", "Si", "Si", "Si", "Si", "Si", "Si", "Si", "Si", "Si", "Si", "Si", "Si", "Si", "Si", "Si", "Si", "Si", "Si", "Si", "Si", "Si", "Si", "Si", "Si", "Si", "Si", "Si", "Si", "Si", "Si", "Si", "Si", "Si", "Si", "Si", "Si", "Si", "Si", "Si", "Si", "Ti", "Ti", "Si", "Si", "Si", "Si", "Si", "Si", "Si", "Si", "Si", "Ti", "Ti", "Ti", "Ti", "Ti", "Ti", "Ti", "Ti", "Ti", "Ti", "Ti", "Ti", "Cu", "Cu", "Cu", "Cu", "Cu", "Cu", "Cu", "Cu", "Cu", "Cu", "Cu", "Cu", "Ti", "Ti", "Ti", "Ti", "Ti", "Ti", "Cu", "Cu", "Cu", "Cu", "Cu", "Cu", "Cu", "Cu", "Cu", "Cu", "Cu", "Cu", "Ti", "Ti", "Ti", "Ti", "Ti", "Ti", "Cu", "Cu", "Cu", "Cu", "Cu", "Cu"], "cartesian_positions_angstrom": [[-4.774, -0.284, -15.685], [-7.628, 0.024, -15.653], [-4.441, 3.291, -15.603], [-1.442, 2.948, -15.625], [-1.18, 0.092, -15.576], [-7.871, 3.055, -15.507], [-2.865, 4.992, -14.634], [-6.29, -1.92, -14.222], [-9.478, 1.495, -14.263], [-5.857, 1.606, -14.23], [-2.998, 1.446, -14.07], [-9.397, -1.727, -13.918], [-7.604, 0.131, -13.294], [-4.418, -0.459, -13.062], [-1.654, 3.378, -13.097], [-1.707, 5.981, -12.499], [-4.179, 3.692, -12.437], [-7.622, 2.513, -12.153], [-7.342, -1.666, -11.78], [-5.098, 1.432, -11.708], [-9.597, -2.315, -11.486], [-9.395, 0.175, -11.443], [-2.426, 1.668, -11.19], [-4.033, -0.72, -10.684], [-2.225, 4.153, -10.619], [-7.004, 0.343, -10.527], [-5.693, 3.697, -10.477], [-0.074, 5.721, -10.338], [-3.842, -0.019, -8.434], [-1.956, 3.385, -8.308], [-7.631, 0.019, -8.248], [-5.742, 3.342, -8.175], [-0.022, 6.603, -8.175], [-1.97, 1.105, -7.532], [-5.691, 1.093, -7.457], [-3.838, 4.495, -7.43], [-7.69, -2.225, -7.482], [-9.607, 1.061, -7.432], [-7.693, -2.221, -5.104], [-3.846, 4.442, -5.104], [-5.77, 1.11, -5.104], [0.0, 4.442, -5.104], [-1.923, 1.11, -5.104], [-5.77, -1.11, -4.318], [-1.923, 5.552, -4.318], [-3.846, 2.221, -4.318], [-7.693, 2.221, -4.318], [0.0, 2.221, -4.318], [-5.77, -1.11, -1.963], [-1.923, 5.552, -1.963], [-3.846, 2.221, -1.963], [-7.693, 2.221, -1.963], [0.0, 2.221, -1.963], [-3.846, 0.0, -1.178], [0.0, 6.662, -1.178], [-1.923, 3.331, -1.178], [-5.77, 3.331, -1.178], [-7.693, 0.0, -1.178], [-3.846, 0.0, 1.178], [0.0, 6.662, 1.178], [-1.923, 3.331, 1.178], [-5.77, 3.331, 1.178], [-7.693, 0.0, 1.178], [-1.923, 1.11, 1.963], [-7.693, -2.221, 1.963], [0.0, 4.442, 1.963], [-3.846, 4.442, 1.963], [-5.77, 1.11, 1.963], [-1.923, 1.11, 4.318], [-7.693, -2.221, 4.318], [0.0, 4.442, 4.318], [-3.846, 4.442, 4.318], [-5.77, 1.11, 4.318], [0.0, 2.221, 5.104], [-5.77, -1.11, 5.104], [-7.693, 2.221, 5.104], [-1.923, 5.552, 5.104], [-3.846, 2.221, 5.104], [-9.637, -1.08, 7.4], [-1.955, 5.516, 7.438], [-7.659, 2.28, 7.461], [-5.815, -1.14, 7.479], [-3.867, 2.287, 7.561], [-7.722, 0.044, 8.128], [-3.875, 0.012, 8.145], [-9.665, -3.32, 8.178], [-1.858, 3.347, 8.355], [-5.814, 3.349, 8.571], [-7.958, 1.8, 10.15], [-7.858, -1.336, 10.257], [-0.476, 3.559, 10.378], [-4.048, -0.102, 10.412], [-0.408, 0.219, 10.463], [-5.993, 3.495, 11.112], [-6.023, 0.244, 11.468], [-2.34, 3.497, 11.808], [-2.314, 0.219, 11.818], [-8.385, 3.518, 12.032], [-8.4, 0.241, 12.111], [-4.101, 5.082, 12.551], [-4.098, 1.896, 12.566], [-0.627, 5.175, 12.648], [-0.599, 1.894, 12.662], [-6.976, -1.499, 13.091], [-6.917, 1.939, 13.109], [-2.304, 0.225, 14.35], [-2.325, 3.493, 14.406], [-5.398, 0.169, 14.45], [-8.732, 3.504, 14.549], [-8.664, 0.248, 14.603], [-5.352, 3.566, 14.627], [-0.829, 5.149, 15.792], [-0.676, 1.916, 15.782], [-3.898, 1.766, 15.829], [-3.729, 5.279, 15.827], [-7.156, -1.521, 15.884], [-6.971, 1.916, 15.89], [-5.364, 3.65, 17.156], [-8.798, 3.401, 17.125], [-2.17, 0.311, 17.064], [-5.562, 0.073, 17.101], [-8.612, 0.327, 17.146], [-2.384, 3.414, 17.068], [-3.778, 5.277, 18.394], [-7.177, -1.544, 18.432], [-0.591, 1.934, 18.381], [-3.962, 1.782, 18.4], [-6.998, 1.937, 18.432], [-0.782, 5.123, 18.398], [-5.356, 3.682, 19.75], [-8.827, 3.371, 19.758], [-2.158, 0.368, 19.733], [-5.606, 0.048, 19.735], [-8.583, 0.35, 19.748], [-2.389, 3.362, 19.727], [-3.696, 5.315, 20.929], [-7.262, -1.608, 20.989], [-0.49, 1.97, 20.967], [-4.061, 1.749, 20.973], [-6.952, 2.005, 20.984], [-0.862, 5.084, 20.974], [-5.402, 3.632, 22.298], [-8.807, 3.425, 22.343], [-2.199, 0.356, 22.304], [-5.587, 0.094, 22.273], [-8.622, 0.311, 22.296], [-2.332, 3.369, 22.29], [-3.674, 5.281, 23.429], [-7.262, -1.608, 23.622], [-0.468, 1.996, 23.712], [-4.085, 1.713, 23.676], [-6.968, 2.026, 23.605], [-0.888, 5.085, 23.616]]}}], "notes_on_the_results": {"notes": ["in all of its cells the two crystals have mixed, so the interface isn't abrupt: the barrier there is that of the mixed layer found, and not of the contact's own crystal and face, and the interface energy includes the heat of that reaction, as far as this thin cell and short search let it go", "the search could add or remove atoms at the chemical potentials given, as if from a reservoir, and the interface energy includes what that gained; had the two crystals been their only source, with pure elements left over, the same cells would give −0.10 J/m², or less if those elements reacted in turn"]}, "run_times": ["structure search with the learned potential PET-MAD, 2 runs (153 to 264 atoms): 607 to 1,516 s each on 16 vCPUs (AMD EPYC, Intel Xeon).", "r²SCAN relaxation in our DFT code (264 atoms): 387 s on 60 vCPUs (Intel Xeon).", "r²SCAN single point in our DFT code (264 atoms): 1,178 s on 60 vCPUs (AMD EPYC).", "r²SCAN relaxation in our DFT code (153 atoms): 285 s on 16 vCPUs (Intel Xeon).", "r²SCAN single point in our DFT code (153 atoms): 206 s on 16 vCPUs (Intel Xeon)."]}